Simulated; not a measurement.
{"formula": "ScTiAl4", "space_group": "F-43m", "property": "optical response and colour of a metal", "method": {"name": "r²SCAN", "program": "dft", "known_error": "In our tests on 21 metals, its reflectance near 633 nm missed the measured one by 4 percentage points in the median, but by 19 to 28 in copper, TiN and AuAl₂, and in an earlier test by 38 in VN."}, "notes": ["The spectrum is that of independent particles, without local fields or spin–orbit coupling. The free electrons' damping isn't calculated, but taken as 0.1 eV. The transitions between bands are smeared by 0.1 eV, and their lifetimes, which would smooth peaks and dips, are left out.", "A reflectance is a flat surface's at normal incidence, and the colour is that of its mirror reflection in daylight. They and ε are means over polarisations. The film is free-standing and has that mean ε, and the sunlight is AM1.5G. The sphere is far smaller than the wavelength, and a value for a range is a mean over photon energy.", "These are the figures of the magnetic order that is given, and can change much with that order. The plasma energy and colour can be far off if the moments are false.", "The lowest plasmon is taken as the first energy at which ε₁ rises through zero with an ε₂ under 2, or under 5 if that zero is sharp. The strongest peak of energy loss can lie far higher. Over 8 eV ε₁ often grazes zero, so the plasmon can be many eV wide, and another zero could have counted. Its energy hasn't been tested against measurement.", "The remaining notes are on the crystal's structure and ground state.", "r²SCAN can give a metal moments that are too large, or that the real one lacks, and can choose the wrong order."], "structure": {"cell": {"a": 7.412}, "sites": [["Sc", "4a", 0, 0, 0], ["Ti", "4c", 0.25, 0.25, 0.25], ["Al", "16e", 0.6247, 0.6247, 0.6247]], "relaxed_in": "r²SCAN", "starting_structure": "a calculated one from the Alexandria database"}, "values": {"unscreened_plasma_energy_of_free_electrons_eV": 2.94, "lowest_plasmon_eV": 15.76, "interband_onset_eV": null, "reflectance_percent": {"450 nm": 53, "550 nm": 61, "633 nm": 61, "650 nm": 61}, "permittivity_at_633_nm": {"ε1": 1.3, "ε2": 33}, "interband_ε2": {"0.5 eV": 48, "0.75 eV": 33, "1 eV": 31, "1.25 eV": 34, "1.5 eV": 34, "2 eV": 32, "3 eV": 16, "5 eV": 12}, "colour_CIELAB": {"L*": 82, "a*": -2, "b*": 6, "C*": 6}, "sunlight_absorbed_by_an_opaque_piece_percent": 42, "daylight_through_a_10_nm_film_percent": 16, "absorption_of_a_small_sphere_in_water_um2_per_um3": {"400 to 700 nm": 12, "700 to 1350 nm": 3.3}, "mean_interband_ε2_from_800_to_2500_nm": 35}, "ground_state": {"method": "r²SCAN", "program": "dft", "energy_above_hull_meV_per_atom": 53, "magnetic_order": "ferromagnetic"}, "notes_on_the_results": {"notes": ["The mean ε₁ first rises through zero at 0.46 eV, but with an ε₂ of 59 that is too damped to count as a plasmon. The lowest zero that is sharp, or has little loss, is the plasmon at 15.76 eV.", "Up to 8 eV, the mean ε₂ of the transitions between bands has a local peak of 36 at 1.7 eV. It is already over 1 at 0.3 eV, the lowest energy that is looked at, so no onset is given. A clear window, in which it stays under 1 just above the plasmon, is looked for only where the plasmon lies under 5 eV.", "The absorption of a small sphere of it in water has no strong, clear peak between 0.5 and 5 eV, but rises to 45 μm² per μm³ by 5 eV. The sphere's plasmon needs ε₁ near −3.5 and a small ε₂."]}, "run_times": {"this_property": ["r²SCAN single point with independent-particle optics (6 atoms, 1,024 k-points, 59 bands, k·p interpolation between the k-points, spin-polarised): 66 s on 4 vCPUs (AMD EPYC)."]}}